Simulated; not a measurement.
{"formula": "Cs2MoCl4F2", "space_group": "C2/m", "property": "magnetic ground state among collinear orders", "method": {"name": "r²SCAN+U+rVV10 (U = 2.7 eV on Mo)", "program": "dft", "known_error": "On oxides and halides with a U in our tests, it told rightly whether a magnet has a net moment or is an antiferromagnet in 158 of 184, missed measured ordered moments by 0.3 μB on average, and gave an order to 10 of 11 that really have none. Its competing phases and elements may have used any of our builds. Put on one zero, their energies agreed within 0.13 meV per atom in nine of ten, but about one magnetic run in fifty ended in another state."}, "notes": ["The moments are spins alone, and a site's is that within a sphere whose radius is about 0.4 of its atom's shortest bond. That holds only a third to three quarters of a 4d or 5d ion's spin."], "caution": "Some of these results are doubtful; see the notes after them.", "structure": {"cell": {"a": 9.839, "b": 10.324, "c": 6.943, "beta": 134.39}, "sites": [["Cs", "4g", 0, 0.2821, 0], ["Mo", "2c", 0, 0, 0.5], ["Cl", "4h", 0, 0.2365, 0.5], ["Cl", "4i", 0.1937, 0, 0.9756], ["F", "4i", 0.2294, 0, 0.5744]], "relaxed_in": "r²SCAN+U+rVV10 (U = 2.7 eV on Mo)", "starting_structure": "a calculated one, made by putting other elements into a structure from the Materials Project or the Crystallography Open Database and relaxing it with the learned potential PET-OMat"}, "values": {"magnetic_order": "antiferromagnetic", "kind_of_order_is_decided_in_this_method": true, "net_moment_μB_per_formula_unit": 0.0, "site_moments_μB": {"Mo": [1.05, -1.05]}, "list_of_orders": [{"order": "the ground state's order (spins opposed in all of the Mo–Mo pairs at 6.94 Å, all at 7.03 Å, none at 7.13 Å and all at 7.16 Å)", "energy_meV_per_magnetic_atom": -1.3}, {"order": "spins opposed in none of the Mo–Mo pairs at 6.94 Å, none at 7.03 Å, all at 7.13 Å and all at 7.16 Å", "energy_meV_per_magnetic_atom": -1.2}, {"order": "spins opposed in all of the Mo–Mo pairs at 6.94 Å, none at 7.03 Å, half at 7.13 Å and half at 7.16 Å", "energy_meV_per_magnetic_atom": -0.7}, {"order": "spins opposed in none of the Mo–Mo pairs at 6.94 Å, all at 7.03 Å, half at 7.13 Å and half at 7.16 Å", "energy_meV_per_magnetic_atom": -0.6}, {"order": "parallel spins", "energy_meV_per_magnetic_atom": 0}]}, "ground_state": {"method": "r²SCAN+U+rVV10", "program": "dft", "energy_above_hull_meV_per_atom": 14}, "notes_on_the_results": {"notes": ["By their coarse meshes of k-points, the list's energies can be several meV off.", "Spins are opposed in all of the Mo–Mo pairs at 6.94 Å and in all at 7.03 Å. The spins form alternating (001) layers, 5.0 Å apart. With its spins parallel, the net moment is 2.00 μB per formula unit, which counts the spin outside the spheres too.", "This is the lowest state found from seven collinear starts. The list's distances and energies, per Mo, are from rougher runs with fewer k-points, on the structure relaxed from parallel spins. With the full k-points, and relaxed only where that promised a gain, this state lies 1.3 meV per Mo below parallel spins. Relaxing this order promised next to no gain, so its structure is the one to which the parallel start relaxed. The list leaves out further states, from −0.2 up.", "The electrons with a U may settle in several states, and this is the lowest that a search found in this cell.", "The gap in r²SCAN+U+rVV10 may be too narrow, but a U on Mo or W can also open a gap in a crystal that is really a metal."]}}